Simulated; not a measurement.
{"formula": "K5PaF9", "space_group": "Cmc2_1", "property": "orbital make-up of the electronic states", "method": {"name": "r²SCAN, with Löwdin's projections of the states", "program": "our DFT code", "known_error": "In our tests on 61 crystals, our DFT code and VASP agreed within 0.05 eV on a centre and 1 point on a share nine times in ten, but another choice of orbitals often changes a share by 10 to 60% of itself, and typically moves a centre by 0.1 eV, or by 0.3 for an early metal's d and 0.7 for a metal's p."}, "notes": ["Our DFT code projects the states on free atoms' orbitals, made orthogonal by Löwdin's method, and our own script averages over energy, so counts and shares are approximate.", "A shell's centre is the mean energy of the middle 80% of its filled states, over all its element's atoms, and its marks are the means around their 10% and 90% points. Its count includes its share of the bonds, so a formally empty shell has one too.", "What a shell has below the lowest energy that is counted, as in the 2s bands of N, O and F, is left out, so its count can be short.", "Energies are from the valence-band top, and states are counted down to −12 eV, or −17 for K 3p. A shell may have gaps between its marks, so its centre is a mean and needn't be a level. Weight in a distant band can pull a mark far out, and the centre too.", "In reality the 5f states of Pa are much changed by spin–orbit coupling and by correlation, which are left out, so their figures are only a rough guide.", "The shares of the highest filled and the lowest empty state are means over any states that are degenerate with them. Those within 0.3 eV can differ, since a flatter band nearby can outweigh that state.", "The rest of the states lies in shells that aren't named, such as most elements' outer s, or in no orbital, as between the atoms. Most metals' empty p shells aren't projected on, so their neighbours' counts and shares take in part of that weight.", "The d shell of Pa is wide enough to take in part of the neighbours' states, so its weight in the filled states can be too high.", "The remaining notes are on the crystal's structure and ground state.", "Few compounds of Pa have been made, so a missing competing phase is likelier than usual.", "A partly filled 5f shell has several states in r²SCAN, and a calculation can end in one that is up to 0.1 eV per atom above the lowest, with another gap and another ranking of the magnetic orders.", "r²SCAN puts the filled 5f levels of protactinium too high and the empty ones too low, so the real gap may be much wider than r²SCAN's, as it was by 1.5 to 2 eV in our tests of three dioxides.", "With spin–orbit coupling a gap in r²SCAN is usually too narrow, so it needn't be nearer the real one than the gap without.", "r²SCAN can choose the wrong magnetic order, or give one to a crystal that really has none."], "caution": "The crystal's structure or ground state is in some doubt; see the notes after the results.", "structure": {"cell": {"a": 7.843, "b": 12.7, "c": 10.479}, "sites": [["K", "4a", 0, 0.0761, 0], ["K", "8b", 0.241, 0.141, 0.344], ["K", "8b", 0.2514, 0.1019, 0.6915], ["Pa", "4a", 0, 0.3381, 0.544], ["F", "4a", 0, 0.0204, 0.2528], ["F", "4a", 0, 0.1509, 0.5172], ["F", "4a", 0, 0.2485, 0.7466], ["F", "4a", 0, 0.3021, 0.3323], ["F", "4a", 0, 0.4549, 0.708], ["F", "8b", 0.1805, 0.4719, 0.4748], ["F", "8b", 0.2264, 0.2183, 0.0661]], "relaxed_in": "r²SCAN", "starting_structure": "a guess, made by putting other elements into another crystal's structure, and relaxing or resizing it with learned potentials"}, "values": {"filled_shells": {"K 3p": {"electrons_per_atom": 6.0, "centre_eV": -14.76, "lower_mark_eV": -15.0, "upper_mark_eV": -14.5}, "Pa 6d": {"electrons_per_atom": 1.1, "centre_eV": -7.23, "lower_mark_eV": -7.5, "upper_mark_eV": -7.0}, "Pa 5f": {"electrons_per_atom": 1.6, "centre_eV": -2.53, "lower_mark_eV": -6.7, "upper_mark_eV": 0.0}, "F 2p": {"electrons_per_atom": 5.6, "centre_eV": -6.13, "lower_mark_eV": -7.2, "upper_mark_eV": -5.1}}, "shares_within_0.3_eV_of_the_valence_band_top_percent": {"Pa 5f": 95, "F 2p": 4, "the rest": 1}, "shares_within_0.3_eV_of_the_conduction_band_bottom_percent": {"Pa 5f": 92, "F 2p": 5, "Pa 6d": 1, "the rest": 2}, "shares_of_the_highest_filled_state_percent": {"Pa 5f": 95, "F 2p": 4, "the rest": 1}, "shares_of_the_lowest_empty_state_percent": {"Pa 5f": 94, "F 2p": 4, "Pa 6d": 1, "the rest": 2}, "other_spins_edge_below_the_valence_band_top_eV": 4.84, "other_spins_edge_above_the_conduction_band_bottom_eV": 0.53, "top_and_bottom_have_opposite_spins": false}, "ground_state": {"method": "r²SCAN", "program": "our DFT code", "energy_above_hull_meV_per_atom": 0, "magnetic_order": "ferromagnetic", "kind_of_order_is_decided_in_this_method": false}, "notes_on_the_results": {"notes": ["The highest energy at which K 3p holds most of the states is −14.43 eV, and the next band begins 6.80 eV above that.", "The remaining notes are on the crystal's structure and ground state.", "The ground state's moments on protactinium are the spins alone, without the orbital moments that spin–orbit coupling brings. The real moments on protactinium, and their order, may be quite different, or they may vanish.", "The magnetic order is undecided, since the lowest states are too close to rank with confidence."]}, "run_times": {"this_property": ["Our DFT code, r²SCAN single point with density of states (30 atoms, 48 k-points, 486-point k-mesh for the density of states, spin-polarised): 6.9 min on 16 vCPUs (Intel Xeon)."]}}